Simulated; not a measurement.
{"formula": "Ti3PtC", "space_group": "Cmcm", "property": "Bader charges", "method": {"name": "r²SCAN, with Bader's analysis of the density", "program": "our DFT code", "known_error": "In our tests on over 100 crystals, our DFT code's and VASP's mean charges of an element differed by 0.01 e in the median, and by about 0.3 e at most, in perchlorates, where our DFT code's match a calculation with all the electrons."}, "notes": ["Sites are numbered by element in the order of the structure's list, and are given only where an element's atoms differ by 0.05 e or more.", "A Bader charge is not an oxidation state: in a salt it's usually smaller, and in an alloy it also counts how the atoms share the space.", "Our own script averages the atoms' charges, and gives any maximum of the density on a bond between two like atoms of a non-metal or metalloid to those atoms.", "Electrons between the atoms, as in an electride, count as an atom's unless the density has a maximum there.", "The values leave out spin–orbit coupling."], "structure": {"cell": {"a": 3.063, "b": 11.066, "c": 8.33}, "sites": [["Ti", "4c", 0, 0.0498, 0.25], ["Ti", "8f", 0, 0.3754, 0.0544], ["Pt", "4c", 0, 0.7457, 0.25], ["C", "4a", 0, 0, 0]], "relaxed_in": "r²SCAN", "starting_structure": "a calculated one from the Alexandria database"}, "values": {"mean_charges_e": {"Ti": 1.43, "Pt": -2.17, "C": -2.11}, "charges_of_unlike_sites_e": {"Ti1": 1.3, "Ti2": 1.49}, "mean_basin_volumes_Å3": {"Ti": 10.3, "Pt": 26.4, "C": 13.4}}, "ground_state": {"method": "r²SCAN", "program": "our DFT code", "energy_above_hull_meV_per_atom": 34, "magnetic_order": "none"}, "notes_on_the_results": {"notes": ["The remaining notes are on the crystal's structure and ground state.", "The crystal lies 34 meV per atom above another structure of this formula, one from Alexandria in space group R-3c."]}, "run_times": {"this_property": ["Our DFT code, r²SCAN single point with Bader charges (10 atoms, 648 k-points): 67 s on 4 vCPUs (Intel Xeon)."]}}